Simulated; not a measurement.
{"formula": "Rb2Ce2PaSe6", "space_group": "C2/m", "property": "orbital make-up of the electronic states", "method": {"name": "r²SCAN+rVV10, with Löwdin's projections of the states", "program": "our DFT code", "known_error": "In our tests on 61 crystals, our DFT code and VASP agreed within 0.05 eV on a centre and 1 point on a share nine times in ten, but another choice of orbitals often changes a share by 10 to 60% of itself, and typically moves a centre by 0.1 eV, or by 0.3 for an early metal's d and 0.7 for a metal's p."}, "notes": ["Our DFT code projects the states on free atoms' orbitals, made orthogonal by Löwdin's method, and our own script averages over energy, so counts and shares are approximate.", "A shell's centre is the mean energy of the middle 80% of its filled states, over all its element's atoms, and its marks are the means around their 10% and 90% points. Its count includes its share of the bonds, so a formally empty shell has one too.", "Energies are from the valence-band top, and states are counted down to −12 eV, or −17 for Rb 4p, Ce 5d, Pa 6d and Se 4p. A shell may have gaps between its marks, so its centre is a mean and needn't be a level. Weight in a distant band can pull a mark far out, and the centre too.", "In reality the 5f states of Pa are much changed by spin–orbit coupling and by correlation, which are left out, so their figures are only a rough guide.", "The shares of the highest filled and the lowest empty state are means over any states that are degenerate with them. Those within 0.3 eV can differ, since a flatter band nearby can outweigh that state.", "The rest of the states lies in shells that aren't named, such as most elements' outer s, or in no orbital, as between the atoms. Most metals' empty p shells aren't projected on, so their neighbours' counts and shares take in part of that weight.", "The d shells of Ce and Pa are wide enough to take in part of the neighbours' states, so their weight in the filled states can be too high.", "These states are calculated without spin–orbit coupling, which would split Ce 4f, Rb 4p and Se 4p.", "The remaining notes are on the crystal's structure and ground state.", "Few compounds of Pa have been made, so a missing competing phase is likelier than usual.", "r²SCAN leaves the 4f electron of trivalent Ce at the Fermi level, which can make an insulator a metal. A partly filled 4f shell has several states in r²SCAN, and a calculation can end in one that is up to 0.1 eV per atom above the lowest.", "A partly filled 5f shell has several states in r²SCAN, and a calculation can end in one that is up to 0.1 eV per atom above the lowest, with another gap and another ranking of the magnetic orders.", "r²SCAN puts the filled 5f levels of protactinium too high and the empty ones too low, so the real gap may be much wider than r²SCAN's.", "With spin–orbit coupling a gap in r²SCAN+rVV10 is usually too narrow, so it needn't be nearer the real one than the gap without.", "r²SCAN+rVV10 can choose the wrong magnetic order, or give one to a crystal that really has none."], "caution": "The crystal's structure or ground state is in some doubt; see the notes after the results.", "values": {"filled_shells": {"Rb 4p": {"electrons_per_atom": 6.0, "centre_eV": -11.84, "lower_mark_eV": -12.2, "upper_mark_eV": -11.7}, "Ce 5d": {"electrons_per_atom": 1.7, "centre_eV": null, "lower_mark_eV": null, "upper_mark_eV": -2.5}, "Ce 4f": {"electrons_per_atom": 1.2, "centre_eV": -0.46, "lower_mark_eV": -2.3, "upper_mark_eV": -0.2}, "Pa 6d": {"electrons_per_atom": 2.4, "centre_eV": null, "lower_mark_eV": null, "upper_mark_eV": -2.8}, "Pa 5f": {"electrons_per_atom": 1.8, "centre_eV": -1.02, "lower_mark_eV": -2.8, "upper_mark_eV": 0.0}, "Se 4p": {"electrons_per_atom": 4.7, "centre_eV": -2.89, "lower_mark_eV": -3.9, "upper_mark_eV": -2.1}}, "shares_within_0.3_eV_of_the_valence_band_top_percent": {"Ce 4f": 66, "Pa 5f": 33, "Ce 5d": 1}, "shares_within_0.3_eV_of_the_conduction_band_bottom_percent": {"Ce 4f": 69, "Pa 5f": 18, "Ce 5d": 6, "Se 4p": 3, "Pa 6d": 2, "the rest": 2}, "shares_of_the_highest_filled_state_percent": {"Pa 5f": 99}, "shares_of_the_lowest_empty_state_percent": {"Ce 4f": 95, "Pa 6d": 2, "Ce 5d": 2, "the rest": 1}, "other_spins_edge_below_the_valence_band_top_eV": 0.19, "other_spins_edge_above_the_conduction_band_bottom_eV": 0.14, "top_and_bottom_have_opposite_spins": true}, "structure": {"cell": {"a": 7.499, "b": 12.91, "c": 8.375, "beta": 107.6}, "sites": [["Rb", "4g", 0, 0.1699, 0], ["Ce", "4h", 0, 0.334, 0.5], ["Pa", "2c", 0, 0, 0.5], ["Se", "4i", 0.2535, 0, 0.3025], ["Se", "8j", 0.2276, 0.1617, 0.6972]], "relaxed_in": "r²SCAN+rVV10", "starting_structure": "a calculated one from the Alexandria database"}, "ground_state": {"method": "r²SCAN+rVV10", "program": "our DFT code", "energy_above_hull_meV_per_atom": 24, "magnetic_order": "ferrimagnetic", "kind_of_order_is_decided_in_this_method": false}, "notes_on_the_results": {"notes": ["Part of Ce 5d lies far down, among the s bands, which pull its lower mark down to −11.6 eV, and can pull its centre too, which comes out at −3.91 eV, so neither is given as a value.", "Part of Pa 6d lies far down, among the s bands, which pull its lower mark down to −13.0 eV, and can pull its centre too, which comes out at −4.58 eV, so neither is given as a value.", "The highest energy at which Rb 4p holds most of the states is −11.60 eV, and the next band begins 7.20 eV above that.", "The remaining notes are on the crystal's structure and ground state.", "The ground state's moments on protactinium are the spins alone, without the orbital moments that spin–orbit coupling brings. The real moments on protactinium, and their order, may be quite different, or they may vanish.", "The magnetic order is undecided, since the lowest states are too close to rank with confidence."]}, "run_times": {"this_property": ["Our DFT code, r²SCAN+rVV10 single point with density of states (11 atoms, 100 k-points, 567-point k-mesh for the density of states, spin-polarised): 4.4 min on 16 vCPUs (Intel Xeon)."]}}